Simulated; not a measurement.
{"material": "amorphous SiO₂/largely crystalline HfO₂ with an oxide layer of 75% Al and 25% Gd", "family": "dipole layers between amorphous silica and largely crystalline hafnia", "design": {"dopant": "Al", "codopant": "Gd", "share": 25}, "added_cations_1e14_per_cm2": {"Al": 5.44, "Gd": 1.81}, "method": "Learned potentials made this structure. NEP89 quenched the two films, and PET-MAD relaxed them, and then, with every mass set to 25 u, melted the middle of the stack at 5000 K, held it at 3200 K for 4.5 ps, cooled it to 1400 K in 9 ps and then to 100 K, and relaxed it. r²SCAN in VASP at 420 eV (PAW, Γ point, dipole correction) then relaxed it for up to 12 steps, towards 0.12 eV/Å. Atoms tagged 0 stayed where the potentials put them, and those tagged 2 moved as one body. A threshold shift is the vacuum step of a blank, which is the same stack with a layer of HfO₂, less this stack's. The learned potential is poor for open 4f shells, so it melted Y in place of Gd, and only the DFT relaxation tells the two apart. There Gd is trivalent, with its 4f electrons held in the core, so their levels are left out of the gap. Our DFT code has no PAW file of Eu, Gd or Yb with 4f in the core, so VASP calculated these cells. The undoped ones are our DFT code's.", "check_against_measurements": "This method missed its check: for six elements, differences between mean shifts were 0.32 V off, where 0.25 was allowed and predicting no change gives 0.44. That supports a large change's direction, and not its size. The other quantities are unchecked. Measured with Al alone, in other stacks: +40 mV for each 10¹⁴/cm² (Suarez-Segovia et al., IEEE Electron Device Letters), and +0.12 V for 0.56 nm of its oxide (Zheng et al., IEEE Transactions on Electron Devices, 2022). Measured with Gd alone, in other stacks: about −0.35 V from a cap of unknown dose, though +0.11 V without the gate's silicon overlayer (Caraveo-Frescas et al., Applied Physics Letters, 2012).", "limits": "There is no silicon channel, gate metal or fixed charge, and the layer was put at the interface by hand. The potentials have no explicit long-range electrostatics. PET-MAD's energies favour large dipoles more than r²SCAN's do, so it probably exaggerates differences between layers. The slab's free faces can set its gap. The melt's height is fixed by an assumed volume for each oxide, which the added thickness mostly repeats.", "note": "This is one small glass. Its step scatters from glass to glass by 0.6 to 1.2 V, depending on the layer, so only the mean of many is a prediction. A state's shares are of its weight inside VASP's PAW spheres, and another division would give other shares.", "zero_of_the_shifts": "The blank only adds HfO₂ to HfO₂, which should shift nothing, yet its vacuum step lies 0.26 ± 0.05 V from that of the stack with no layer, for an unknown cause. So the zero of these shifts is unsure by about that much, and those from the blank were mostly more negative than the measured ones. This layer's mean shift is negative from the blank and positive from the stack with no layer, so the calculation doesn't show which way it moves a threshold.", "threshold_shift_of_all_cells_V": {"mean": -0.094, "standard_error": 0.076, "cells": 127, "mean_from_the_stack_with_no_layer": 0.171}, "r2SCAN": {"vacuum_step_hafnia_less_silica_eV": -1.296, "slab_gap_eV": 4.026, "highest_filled_state_shares": {"O": 0.93, "Si": 0.0, "Hf": 0.05, "Al": 0.0, "Gd": 0.02}, "lowest_empty_state_shares": {"O": 0.19, "Si": 0.01, "Hf": 0.77, "Al": 0.01, "Gd": 0.02}, "threshold_shift_V": -0.043, "largest_force_left_eV_per_angstrom": 0.079, "dopants": {"Al": {"effective_coordination_number": 3.89, "oxygen_bond_angstrom": 1.771, "share_of_its_oxygens_on_Si": 0.44, "share_of_its_oxygens_on_Hf": 0.5}, "Gd": {"effective_coordination_number": 5.0, "oxygen_bond_angstrom": 2.307, "share_of_its_oxygens_on_Si": 0.17, "share_of_its_oxygens_on_Hf": 0.83}}, "Si_O_Si_bridges": 41, "oxygens_on_one_Si": 14, "O_O_bonds": 0}, "structure_from_the_learned_potentials": {"cell_angstrom": [10.5, 10.5, 29.0], "elements": "O Si O O O O Si O O O Si O O O Si O O Si O Si O Si O O O Si O Si Si O Si Si O O O O Si O O O O O Si O O O O O Si Si Si Si O O O O O O O O Si O O Si Si Si O O Si O Si O Hf O O O Hf Hf Hf O O O Hf Hf O O O Hf Hf O O Hf O O O O Hf O O Hf Hf Hf O O O O O O Hf O Hf O O O O O Hf O Hf Hf O Hf O Hf O O O O O O Hf O Hf O O O O O Hf Hf O O O O O Al O O O Al Al O O Al O Gd Al Gd O Al O O O O", "tags": "10101111011001011011101010001011110111000010000100101010010000010110110022222221112212211212111112211222112221112121212121212121221122121211121111111111111111111111", "positions_angstrom": [[8.222, 10.146, 15.826], [9.276, 6.598, 8.843], [1.877, 10.22, 10.818], [2.996, 5.014, 5.126], [9.01, 2.895, 10.197], [10.268, 8.968, 11.7], [0.484, 4.821, 12.688], [10.17, 0.826, 12.96], [1.563, 6.036, 6.857], [8.729, 6.226, 10.304], [0.796, 1.939, 12.644], [9.256, 2.443, 7.411], [2.486, 1.594, 8.851], [8.107, 9.759, 13.193], [8.118, 1.306, 7.3], [8.674, 0.328, 10.815], [7.696, 7.087, 12.702], [5.619, 5.34, 8.397], [4.182, 0.996, 10.881], [2.999, 0.431, 9.908], [1.635, 9.405, 13.37], [3.418, 9.474, 7.38], [4.677, 3.517, 11.549], [8.483, 7.932, 8.325], [5.141, 1.747, 13.299], [4.455, 5.193, 5.829], [5.246, 6.572, 5.467], [1.819, 4.564, 6.194], [8.039, 9.052, 14.643], [4.248, 5.209, 7.487], [5.164, 1.987, 11.652], [0.118, 3.308, 10.214], [0.345, 3.348, 13.343], [0.487, 4.659, 11.062], [0.328, 7.123, 8.79], [9.428, 5.447, 12.854], [9.302, 10.194, 12.164], [1.733, 5.622, 13.341], [0.644, 3.569, 8.698], [4.739, 2.2, 7.543], [10.146, 8.079, 6.416], [4.772, 8.794, 6.804], [1.413, 9.021, 11.824], [6.522, 4.073, 7.878], [7.016, 1.912, 6.266], [3.622, 9.763, 8.983], [6.17, 6.789, 7.925], [6.686, 1.929, 11.161], [5.922, 2.996, 6.787], [5.887, 7.631, 6.552], [7.943, 1.63, 10.198], [8.675, 8.676, 6.899], [2.275, 1.684, 13.124], [8.685, 10.321, 6.948], [0.853, 2.137, 11.023], [0.257, 4.085, 6.091], [2.465, 3.141, 6.715], [1.296, 4.468, 16.69], [2.119, 8.528, 7.233], [7.323, 1.287, 8.714], [10.026, 3.853, 7.544], [3.101, 0.407, 6.647], [5.366, 3.873, 5.527], [8.185, 5.921, 11.762], [0.922, 7.451, 7.296], [5.366, 4.977, 11.45], [6.981, 4.809, 11.736], [9.201, 5.213, 7.944], [10.149, 4.302, 16.789], [5.268, 5.454, 9.926], [3.167, 1.871, 7.395], [7.318, 8.254, 6.062], [9.572, 2.488, 22.344], [8.217, 9.492, 23.805], [2.966, 5.988, 23.815], [8.217, 5.988, 23.806], [9.585, 5.987, 22.337], [6.916, 4.236, 23.444], [9.585, 9.49, 22.336], [1.5, 6.21, 19.489], [1.433, 2.211, 19.148], [6.905, 2.42, 19.951], [1.67, 7.738, 23.444], [6.922, 7.739, 23.436], [4.128, 5.871, 20.188], [8.158, 0.752, 21.854], [5.767, 2.49, 23.872], [3.183, 4.657, 16.154], [8.301, 7.884, 19.634], [2.909, 4.231, 21.863], [9.612, 4.465, 18.288], [1.662, 0.74, 23.452], [3.76, 7.761, 14.202], [4.123, 9.598, 20.229], [6.509, 7.408, 18.569], [6.444, 4.505, 18.737], [7.966, 1.504, 16.502], [0.515, 2.488, 23.874], [5.438, 4.236, 22.06], [5.496, 2.578, 18.604], [5.097, 6.043, 18.452], [4.333, 5.989, 22.342], [0.189, 4.236, 22.061], [5.777, 5.994, 23.864], [9.394, 7.936, 18.055], [9.374, 2.469, 20.224], [2.921, 7.741, 21.86], [5.436, 0.742, 22.06], [4.32, 2.49, 22.351], [4.057, 2.401, 20.087], [2.705, 0.675, 19.775], [3.908, 7.772, 18.416], [5.778, 9.487, 23.866], [4.561, 6.157, 16.3], [5.448, 7.74, 22.048], [1.628, 9.548, 19.306], [6.915, 0.741, 23.443], [6.253, 2.79, 16.596], [4.332, 9.49, 22.344], [2.512, 7.81, 19.804], [2.958, 2.491, 23.832], [5.34, 9.342, 18.474], [8.159, 4.23, 21.855], [8.272, 4.143, 19.751], [0.525, 5.992, 23.868], [9.357, 9.558, 20.29], [2.966, 9.492, 23.816], [3.861, 0.539, 18.052], [0.189, 0.743, 22.061], [2.908, 0.752, 21.865], [6.165, 3.215, 14.66], [5.062, 9.066, 16.517], [1.664, 4.236, 23.451], [8.209, 2.49, 23.823], [8.899, 6.006, 20.276], [0.199, 7.739, 22.051], [9.32, 8.072, 14.946], [8.172, 7.741, 21.85], [8.095, 0.667, 19.768], [8.261, 6.292, 14.528], [6.908, 9.514, 19.778], [0.525, 9.486, 23.867], [6.613, 0.814, 18.041], [2.023, 8.852, 16.236], [3.426, 0.215, 15.134], [5.098, 7.702, 15.45], [3.865, 4.152, 17.92], [6.715, 5.059, 14.65], [9.288, 0.705, 18.054], [2.778, 10.41, 16.772], [3.059, 6.737, 12.792], [4.539, 5.923, 12.416], [2.26, 7.681, 11.575], [0.254, 1.725, 17.916], [6.824, 7.94, 14.921], [2.313, 4.273, 19.712], [2.699, 9.117, 14.636], [10.337, 9.232, 16.796], [1.211, 0.666, 16.938], [3.574, 1.649, 14.176], [9.452, 5.215, 15.694], [7.754, 2.146, 14.636], [9.827, 2.666, 16.62], [3.918, 3.184, 15.07]]}, "structure_after_r2SCAN": {"cell_angstrom": [10.5, 10.5, 29.0], "elements": "O Si O O O O Si O O O Si O O O Si O O Si O Si O Si O O O Si O Si Si O Si Si O O O O Si O O O O O Si O O O O O Si Si Si Si O O O O O O O O Si O O Si Si Si O O Si O Si O Hf O O O Hf Hf Hf O O O Hf Hf O O O Hf Hf O O Hf O O O O Hf O O Hf Hf Hf O O O O O O Hf O Hf O O O O O Hf O Hf Hf O Hf O Hf O O O O O O Hf O Hf O O O O O Hf Hf O O O O O Al O O O Al Al O O Al O Gd Al Gd O Al O O O O", "tags": "10101111011001011011101010001011110111000010000100101010010000010110110022222221112212211212111112211222112221112121212121212121221122121211121111111111111111111111", "positions_angstrom": [[8.136, 10.173, 15.88], [9.276, 6.598, 8.843], [1.84, 10.208, 10.792], [2.996, 5.014, 5.126], [8.993, 2.874, 10.196], [10.241, 8.97, 11.751], [0.423, 4.841, 12.684], [10.137, 0.84, 12.967], [1.563, 6.036, 6.857], [8.69, 6.235, 10.297], [0.754, 1.963, 12.663], [9.256, 2.443, 7.411], [2.486, 1.594, 8.851], [8.077, 9.769, 13.243], [8.118, 1.306, 7.3], [8.631, 0.312, 10.841], [7.64, 7.106, 12.708], [5.619, 5.34, 8.397], [4.143, 0.984, 10.921], [2.984, 0.425, 9.913], [1.664, 9.462, 13.36], [3.418, 9.474, 7.38], [4.637, 3.52, 11.464], [8.483, 7.932, 8.325], [5.085, 1.84, 13.322], [4.455, 5.193, 5.829], [5.246, 6.572, 5.467], [1.819, 4.564, 6.194], [7.968, 9.074, 14.699], [4.248, 5.209, 7.487], [5.128, 2.003, 11.663], [0.098, 3.304, 10.214], [0.26, 3.37, 13.336], [0.428, 4.668, 11.057], [0.328, 7.123, 8.79], [9.377, 5.48, 12.852], [9.263, 10.194, 12.199], [1.668, 5.639, 13.345], [0.644, 3.569, 8.698], [4.739, 2.2, 7.543], [10.146, 8.079, 6.416], [4.772, 8.794, 6.804], [1.392, 9.032, 11.834], [6.522, 4.073, 7.878], [7.016, 1.912, 6.266], [3.622, 9.763, 8.983], [6.17, 6.789, 7.925], [6.651, 1.924, 11.167], [5.922, 2.996, 6.787], [5.887, 7.631, 6.552], [7.916, 1.617, 10.213], [8.675, 8.676, 6.899], [2.226, 1.737, 13.18], [8.685, 10.321, 6.948], [0.847, 2.152, 11.041], [0.257, 4.085, 6.091], [2.465, 3.141, 6.715], [1.208, 4.478, 16.784], [2.119, 8.528, 7.233], [7.323, 1.287, 8.714], [10.026, 3.853, 7.544], [3.101, 0.407, 6.647], [5.366, 3.873, 5.527], [8.135, 5.945, 11.758], [0.922, 7.451, 7.296], [5.322, 4.985, 11.443], [6.936, 4.824, 11.746], [9.201, 5.213, 7.944], [10.047, 4.33, 16.816], [5.265, 5.489, 9.924], [3.167, 1.871, 7.395], [7.318, 8.254, 6.062], [9.434, 2.524, 22.403], [8.079, 9.528, 23.864], [2.828, 6.024, 23.874], [8.078, 6.024, 23.865], [9.446, 6.023, 22.396], [6.777, 4.272, 23.503], [9.446, 9.526, 22.395], [1.404, 6.276, 19.465], [1.341, 2.196, 19.185], [6.817, 2.448, 20.01], [1.532, 7.774, 23.504], [6.784, 7.775, 23.495], [3.992, 5.934, 20.257], [8.02, 0.788, 21.913], [5.629, 2.526, 23.932], [3.095, 4.664, 16.245], [8.177, 7.91, 19.711], [2.77, 4.267, 21.922], [9.405, 4.513, 18.276], [1.524, 0.776, 23.511], [3.72, 7.765, 14.235], [4.009, 9.621, 20.296], [6.388, 7.418, 18.696], [6.313, 4.551, 18.855], [7.878, 1.521, 16.578], [0.376, 2.524, 23.933], [5.299, 4.272, 22.119], [5.418, 2.619, 18.68], [4.978, 6.076, 18.531], [4.194, 6.025, 22.401], [0.05, 4.272, 22.12], [5.638, 6.03, 23.923], [9.228, 7.95, 18.112], [9.263, 2.521, 20.289], [2.783, 7.777, 21.919], [5.298, 0.778, 22.119], [4.182, 2.526, 22.41], [3.962, 2.405, 20.144], [2.62, 0.694, 19.83], [3.815, 7.805, 18.464], [5.64, 9.523, 23.925], [4.465, 6.162, 16.363], [5.309, 7.776, 22.107], [1.547, 9.574, 19.325], [6.777, 0.777, 23.502], [6.197, 2.855, 16.689], [4.194, 9.526, 22.403], [2.429, 7.84, 19.857], [2.82, 2.527, 23.892], [5.246, 9.36, 18.539], [8.021, 4.266, 21.914], [8.156, 4.185, 19.812], [0.387, 6.028, 23.927], [9.235, 9.59, 20.353], [2.828, 9.528, 23.875], [3.777, 0.529, 18.105], [0.05, 0.779, 22.12], [2.769, 0.788, 21.924], [6.098, 3.26, 14.758], [5.032, 9.051, 16.587], [1.526, 4.272, 23.51], [8.071, 2.526, 23.882], [8.795, 6.034, 20.344], [0.061, 7.775, 22.11], [9.25, 8.086, 14.996], [8.034, 7.777, 21.91], [8.008, 0.697, 19.823], [8.222, 6.32, 14.524], [6.804, 9.558, 19.824], [0.386, 9.522, 23.926], [6.536, 0.858, 18.105], [1.984, 8.894, 16.247], [3.418, 0.248, 15.169], [5.04, 7.696, 15.504], [3.77, 4.177, 17.996], [6.686, 5.084, 14.709], [9.22, 0.732, 18.108], [2.716, 10.451, 16.795], [3.016, 6.739, 12.821], [4.475, 5.899, 12.426], [2.222, 7.68, 11.6], [0.187, 1.737, 17.928], [6.763, 7.943, 14.956], [2.169, 4.301, 19.766], [2.682, 9.149, 14.656], [10.269, 9.234, 16.877], [1.162, 0.729, 16.926], [3.532, 1.697, 14.218], [9.423, 5.233, 15.666], [7.647, 2.157, 14.722], [9.741, 2.69, 16.661], [3.86, 3.212, 15.16]]}, "run_times": ["melt and quench of 2 cells with the learned potential PET-MAD, 64 runs (164 atoms): 2,095 to 5,584 s each on 4 vCPUs (AMD EPYC, Intel Xeon).", "r²SCAN relaxation in VASP, 128 runs (164 atoms): 663 to 18,390 s each on 16 vCPUs (AMD EPYC, Intel Xeon).", "HSE06 single point in VASP, 4 runs (164 atoms): 1,049 to 1,639 s each on 16 vCPUs (AMD EPYC, Intel Xeon)."]}